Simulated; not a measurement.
{"material": "amorphous SrTiO₃", "defect": "electrons trapped by the film itself, singly and as a closed-shell pair", "method": "These results are calculated by density functional theory, in the hybrid HSE06 unless a key names another functional. The film is modelled by 6 periodic cells, with no surface, which were chosen from 8 for a low energy and a wide gap. First the learned potential PET-MAD-S 1.6 quenched them from the melt at about 60 K/ps, with springs to keep hot anions from pairing. r²SCAN then aged each by keeping whichever of over 100 local disturbances lowered it, and r²SCAN+rVV10 relaxed it to zero stress. Plain r²SCAN then relaxed its atoms once more. Each site is one cell, with the deepest trap that was found in it at each charge. A pair can lie elsewhere than a single carrier, or switch several bonds, so U needn't be one trap's. Our plane-wave PAW DFT code relaxed each charge at fixed volume and spin, first in r²SCAN (500 eV) from distorted starts and from the neighbouring charges' structures, and then in HSE06 (450 eV) from the best of those, at Γ. Spin–orbit coupling and zero-point motion are left out. Charged cells have Kumagai and Oba's correction, and vertical levels that of Gake et al., both in our own code, with the film's dielectric constants from perturbation theory in r²SCAN, at Γ in one to three of its cells.", "known_error": "In our tests, mostly on vacancies, H and main-group guests in oxides and nitrides, a site's thermodynamic level in HSE06 moved by 0.05 eV in VASP at the same structures (root mean square), by 0.2 in a cell four times as large, and by 0.2 with 60% more starts, which moved a mean of six sites by 0.1. Most hardly moved, and a few by 1 eV or more. Those starts moved HSE06's vertical levels by 0.4 eV, and formation energies in both HSE06 and r²SCAN by 0.2, apart from two sites in Si₃N₄. Where we compared them, HSE06's gaps of such cells lay from about 1.5 eV under measured ones (SiO₂ and AlN) to about 1 over (Nb₂O₅), so whether a level near an edge is in a real film's gap isn't settled.", "check_against_measurements": "In HSE06, eleven vertical levels in amorphous oxides were 0.9 eV from measured absorption, photoemission and detrapping energies (root mean square), which misses our bar of 0.6, though an absorption also has the attraction that these leave out. The error in a change was 1.2 eV, against 2.1 for predicting none. HSE06's thermodynamic levels in two silicate glasses failed against redox potentials in melts: under 80% of pairs were in order, and changes were worse than predicting none. A melt compensates each charge and these cells don't, and the errors follow the defect's charge, by about 1 eV for each unit.", "definitions": "A level is the Fermi level at which two relaxed charges are equal in energy, whatever barrier lies between them. A vertical level keeps the atoms of its first charge, and has no attraction between electron and hole. Each method's edges are its own highest filled and lowest empty levels of the same cell with nothing added. They can be tail states, and they and the film's own traps can lie on the miscoordinated atoms that a fast quench leaves. U is the level at which a charge gains an electron less that at which it loses one. A carrier counts as spread if under about half of it lies in a sphere of 15 atoms' volume. So small a cell can't hold a shallow, hydrogen-like state. A state with no unpaired electron is spin-restricted. Each method has its own state of each charge, which is the lowest that it found, except that one with a spread carrier has to be 0.7 eV lower to count. Charges that weren't tried can be lower, as the film itself can trap further carriers. A bond is any contact within 0.45 Å of the covalent radii's sum that no third atom bridges at over 80°. An atom's spin or share is that in its Voronoi cell.", "charges_tried": ["0", "−1", "−2"], "site": "3 of 6", "the_host_cells_atoms_by_number_of_bonds_in_r2scan": {"O": {"3": 5, "4": 50, "5": 7, "6": 1}, "Sr": {"6": 7, "7": 8, "8": 5, "9": 1}, "Ti": {"4": 3, "5": 11, "6": 7}}, "structure_before_relaxing_made_from_the_r2scan_host": {"lattice_angstrom": [[11.276, 0.061, 0.362], [0.058, 11.04, -0.125], [0.376, -0.13, 12.025]], "positions_angstrom": {"O1": [2.14, 9.88, 2.9], "O2": [3.63, 4.56, 11.23], "O3": [3.22, 4.97, 8.41], "O4": [2.1, 11.0, 0.43], "O5": [11.29, 9.67, 11.74], "O6": [5.73, 1.64, 10.66], "O7": [7.1, 1.14, 0.83], "O8": [6.98, 6.11, 3.68], "O9": [2.59, 9.4, 5.46], "O10": [4.28, 10.55, 9.58], "O11": [4.63, 5.08, 3.17], "O12": [5.54, 3.71, 0.81], "O13": [1.53, 6.75, 10.02], "O14": [5.35, 9.68, 12.7], "O15": [8.97, 7.04, 8.96], "O16": [0.37, 9.31, 8.55], "O17": [8.07, 4.92, 1.52], "O18": [10.39, 0.98, 8.86], "O19": [9.94, 7.05, 2.75], "O20": [-0.15, 11.78, 5.2], "O21": [0.63, 2.52, 0.6], "O22": [6.67, 8.73, 8.62], "O23": [0.37, 2.01, 3.26], "O24": [2.42, 8.28, 0.55], "O25": [10.29, 5.78, 11.93], "O26": [4.2, 2.72, 5.02], "O27": [6.93, 2.51, 6.36], "O28": [7.71, 4.92, 7.4], "O29": [10.54, 0.25, 1.98], "O30": [6.43, 3.23, 3.22], "O31": [10.13, 1.13, 11.49], "O32": [0.64, 5.27, 1.4], "O33": [10.93, 3.56, 9.68], "O34": [10.04, 6.41, 5.45], "O35": [6.11, 11.62, 7.82], "O36": [1.06, 6.45, 7.1], "O37": [7.2, 9.19, 2.48], "O38": [3.29, 2.39, 9.82], "O39": [5.06, 2.98, 8.04], "O40": [6.09, 7.84, 5.69], "O41": [0.86, 4.46, 4.18], "O42": [3.58, 0.94, 7.33], "O43": [8.44, 3.21, 11.34], "O44": [5.76, 6.49, 1.13], "O45": [10.09, 4.33, 3.09], "O46": [8.73, 1.11, 3.95], "O47": [5.36, 5.22, 5.94], "O48": [4.18, 8.35, 2.67], "O49": [6.08, 4.64, 9.6], "O50": [1.18, 0.4, 10.26], "O51": [10.3, 9.67, 4.11], "O52": [8.26, 2.51, 8.84], "O53": [4.23, 1.44, 2.59], "O54": [9.02, 9.31, 6.89], "O55": [5.28, 0.24, 5.3], "O56": [1.52, 2.73, 6.12], "O57": [1.11, 7.37, 3.73], "O58": [2.7, 3.57, 2.29], "O59": [9.91, 3.28, 6.23], "O60": [3.58, 7.83, 8.31], "O61": [3.52, 6.88, 4.87], "O62": [9.04, 9.82, 9.95], "O63": [7.53, 8.25, 11.92], "Sr64": [7.97, 4.18, 5.0], "Sr65": [3.69, 2.02, 12.33], "Sr66": [10.15, 5.21, 7.72], "Sr67": [8.67, 10.24, 0.58], "Sr68": [9.08, 2.47, 1.73], "Sr69": [6.44, 10.2, 10.55], "Sr70": [2.88, 4.71, 5.82], "Sr71": [5.87, 6.55, 7.92], "Sr72": [1.45, 1.84, 8.29], "Sr73": [8.78, 0.91, 6.92], "Sr74": [6.44, 11.49, 3.05], "Sr75": [0.22, 8.78, 1.76], "Sr76": [10.63, 7.65, 10.56], "Sr77": [1.16, 4.5, 11.0], "Sr78": [7.72, 5.71, 11.25], "Sr79": [2.66, 0.68, 4.68], "Sr80": [0.17, 8.72, 6.07], "Sr81": [8.3, 8.18, 4.55], "Sr82": [3.26, 5.99, 1.32], "Sr83": [2.47, 9.2, 10.27], "Sr84": [4.75, 9.56, 6.96], "Ti85": [6.33, 5.07, 2.27], "Ti86": [11.11, 6.03, 4.12], "Ti87": [11.38, 2.72, 5.44], "Ti88": [0.38, 0.63, 0.08], "Ti89": [5.36, 6.47, 4.74], "Ti90": [2.29, 6.6, 8.41], "Ti91": [4.55, 3.09, 3.28], "Ti92": [6.87, 2.4, 11.86], "Ti93": [0.91, 3.57, 2.28], "Ti94": [6.06, 8.39, 1.34], "Ti95": [9.81, 5.61, 1.68], "Ti96": [2.75, 8.32, 4.05], "Ti97": [10.36, 0.39, 3.93], "Ti98": [4.26, 4.02, 9.63], "Ti99": [9.67, 2.36, 10.08], "Ti100": [4.56, 1.1, 8.98], "Ti101": [6.92, 3.5, 8.09], "Ti102": [8.45, 8.73, 8.5], "Ti103": [3.23, 9.59, 1.41], "Ti104": [5.26, 1.64, 6.4], "Ti105": [10.87, 10.64, 9.9]}}, "gap_in_hse06_ev": 4.63, "gap_in_r2scan_ev": 3.29, "levels": [{"charges": "0/−1", "above_valence_edge_in_hse06_ev": 3.8, "below_conduction_edge_in_hse06_ev": 0.83, "above_valence_edge_in_r2scan_ev": 3.21}, {"charges": "−1/−2", "above_valence_edge_in_hse06_ev": 5.05, "below_conduction_edge_in_hse06_ev": -0.42, "above_valence_edge_in_r2scan_ev": 3.74, "notes_on_hse06": ["Here it lies above the conduction edge, so charge −2 is at best metastable."]}, {"charges": "0/−2", "above_valence_edge_in_hse06_ev": 4.43, "below_conduction_edge_in_hse06_ev": 0.2, "above_valence_edge_in_r2scan_ev": 3.47}], "vertical_levels": [{"from_charge": "−1", "to_charge": "0", "above_valence_edge_in_hse06_ev": 2.59, "below_conduction_edge_in_hse06_ev": 2.04}, {"from_charge": "−2", "to_charge": "−1", "above_valence_edge_in_hse06_ev": 3.78, "below_conduction_edge_in_hse06_ev": 0.85}], "u_by_charge_in_hse06_ev": {"−1": 1.25}, "states_in_hse06": [{"charge": "0", "unpaired_electrons": 0, "lowest_of_the_charges_tried_at_fermi_levels": "below 3.80 eV", "unpaired_electrons_tried_in_either_method": [0], "starts": {"HSE06": 1, "r²SCAN": 1}, "largest_force_ev_per_angstrom": 0.041}, {"charge": "−1", "unpaired_electrons": 1, "carriers": "bound", "lowest_of_the_charges_tried_at_fermi_levels": "above 3.80 eV", "correction_included_in_hse06_ev": 0.09, "atoms_with_most_spin": [{"atom": "Ti88", "spin": 0.86, "bonds": "O at 1.92, O at 1.98, O at 2.09, O at 2.12, O at 2.15, O at 2.22 Å"}], "other_minima": [{"uncorrected_energy_over_this_in_hse06_ev": 0.2, "unpaired_electrons": 1}, {"uncorrected_energy_over_this_in_hse06_ev": 0.41, "unpaired_electrons": 1}, {"uncorrected_energy_over_this_in_hse06_ev": 0.91, "unpaired_electrons": 1}], "unpaired_electrons_tried_in_either_method": [1], "starts": {"HSE06": 6, "r²SCAN": 8}, "largest_force_ev_per_angstrom": 0.032, "relaxed_positions_of_atoms_that_moved_over_0.15_angstrom": {"O4": [2.28, 10.94, 0.39]}}, {"charge": "−2", "unpaired_electrons": 0, "carriers": "bound", "correction_included_in_hse06_ev": 0.42, "trapped_pairs": [{"what": "a pair of electrons", "mainly_on": [{"atom": "Ti95", "share": 0.28, "bonds": "O at 1.82, O at 1.90, O at 1.91, O at 2.02, O at 2.16 Å"}, {"atom": "Ti93", "share": 0.26, "bonds": "O at 1.90, O at 1.95, O at 1.96, O at 2.03, O at 2.25, O at 2.26 Å"}]}], "unpaired_electrons_tried_in_either_method": [0], "starts": {"HSE06": 1, "r²SCAN": 12}, "largest_force_ev_per_angstrom": 0.02, "relaxed_positions_of_atoms_that_moved_over_0.15_angstrom": {"O21": [0.76, 2.41, 0.48], "O23": [0.2, 2.1, 3.18], "O32": [0.71, 5.44, 1.47], "O34": [10.02, 6.54, 5.53], "O45": [10.04, 4.5, 3.39], "Ti93": [0.78, 3.74, 2.3]}}]}